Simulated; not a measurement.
{"formula": "La2PtCuGe2", "space_group": "P-6m2", "property": "orbital make-up of the electronic states", "method": {"name": "r²SCAN, with Löwdin's projections of the states", "program": "our DFT code", "known_error": "In our tests on 61 crystals, our DFT code and VASP agreed within 0.05 eV on a centre and 1 point on a share nine times in ten, but another choice of orbitals often changes a share by 10 to 60% of itself, and typically moves a centre by 0.1 eV, or by 0.3 for an early metal's d and 0.7 for a metal's p."}, "notes": ["Our DFT code projects the states on free atoms' orbitals, made orthogonal by Löwdin's method, and our own script averages over energy, so counts and shares are approximate.", "A shell's centre is the mean energy of the middle 80% of its filled states, over all its element's atoms, and its marks are the means around their 10% and 90% points. Its count includes its share of the bonds, so a formally empty shell has one too.", "Energies are from the Fermi level, and states are counted down to −12 eV, or −17 for La 5d, Ge 4s and Ge 4p. A shell may have gaps between its marks, so its centre is a mean and needn't be a level. Weight in a distant band can pull a mark far out, and the centre too.", "Densities of states are of both spins, and are converged to about 5%, except beside narrow peaks and in dips. Those at the Fermi level are averaged over about 0.1 eV, so beside a steep edge they take in its tail.", "The rest of the states lies in shells that aren't named, such as most elements' outer s, or in no orbital, as between the atoms. Most metals' empty p shells aren't projected on, so their neighbours' counts and shares take in part of that weight.", "The d shell of La is wide enough to take in part of the neighbours' states, so its weight in the filled states and at the Fermi level can be too high.", "The f shell of La is empty in the free atom, so its count is mixed in from other states, and its weight in the filled states and at the Fermi level depends much on the projection.", "These states are calculated without spin–orbit coupling, which would split Pt 5d."], "structure": {"cell": {"a": 4.3, "c": 8.505}, "sites": [["La", "2g", 0, 0, 0.2476], ["Pt", "1c", "1/3", "2/3", 0], ["Cu", "1f", "2/3", "1/3", 0.5], ["Ge", "1d", "1/3", "2/3", 0.5], ["Ge", "1e", "2/3", "1/3", 0]], "relaxed_in": "r²SCAN", "starting_structure": "a calculated one from the Open Quantum Materials Database"}, "values": {"filled_shells": {"La 5d": {"electrons_per_atom": 2.0, "centre_eV": -2.33, "lower_mark_eV": -7.1, "upper_mark_eV": -0.3}, "La 4f": {"electrons_per_atom": 0.2, "centre_eV": -1.51, "lower_mark_eV": -4.4, "upper_mark_eV": -0.2}, "Pt 5d": {"electrons_per_atom": 8.9, "centre_eV": -3.42, "lower_mark_eV": -4.7, "upper_mark_eV": -1.8}, "Cu 3d": {"electrons_per_atom": 9.7, "centre_eV": -2.9, "lower_mark_eV": -3.4, "upper_mark_eV": -2.2}, "Ge 4s": {"electrons_per_atom": 1.4, "centre_eV": -8.37, "lower_mark_eV": -9.4, "upper_mark_eV": -4.2}, "Ge 4p": {"electrons_per_atom": 3.2, "centre_eV": -2.16, "lower_mark_eV": -4.8, "upper_mark_eV": -0.3}}, "states_at_the_fermi_level_per_eV_per_atom": 0.47, "mean_states_per_eV_per_atom_in_ranges_from_the_fermi_level": {"−1.5 to 0 eV": 0.77, "−0.3 to 0 eV": 0.89, "0 to 0.3 eV": 0.28, "0 to 1.5 eV": 0.5}, "shares_at_the_fermi_level_percent": {"Ge 4p": 42, "La 5d": 30, "Pt 5d": 12, "Cu 3d": 5, "La 4f": 5, "Ge 4s": 1, "the rest": 6}, "states_at_the_fermi_level_per_eV_per_atom_of_its_element": {"La 5d": 0.42, "La 4f": 0.064, "Pt 5d": 0.34, "Cu 3d": 0.13, "Ge 4s": 0.012, "Ge 4p": 0.59}}, "ground_state": {"method": "r²SCAN", "program": "our DFT code", "energy_above_hull_meV_per_atom": 18, "magnetic_order": "none"}, "notes_on_the_results": {"notes": ["Within 1.5 eV of the Fermi level the density of states, per eV and atom and averaged over about 0.1 eV, is highest (1.11) at −0.40 eV. It stays above half of that from −1.43 to −0.03 eV. Within 1.5 eV of the Fermi level it is lowest (0.23) at +0.30 eV."]}, "run_times": {"this_property": ["Our DFT code, r²SCAN single point with density of states (6 atoms, 400 k-points, 2,592-point k-mesh for the density of states): 55 s on 4 vCPUs (AMD EPYC)."]}}